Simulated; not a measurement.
{"what": "Modifying a surface, as before an etch: O replaced by 2 F, on a rearranged form of fluorinated α-Al₂O₃(1-102), with terminal F and bridging F", "coverage": "4 exchanges in the cell, which is 3.3 per nm², or 4/5 for each (1×1) cell of the unreconstructed face", "series": "The coverage changes, through 1, 2, 3, 4 and 6 in the cell.", "method": "Plane-wave PAW DFT in our DFT code, with a smooth cutoff centred on 570 eV, a Γ-centred 2×2 mesh, a dipole correction, and Gaussian smearing of 0.02 eV, extrapolated to zero. Slabs and gases were relaxed in r²SCAN+rVV10. RPBE, rev-vdW-DF2 and HSE06 are single points on the r²SCAN+rVV10 structures and lattice, and of those only rev-vdW-DF2 has dispersion. The cell keeps the untreated lattice, so a modified layer can be strained. Energies have no zero-point, thermal or spin–orbit terms, and none is a barrier. Each slab's energy had a search for lower electronic states, spin-polarised ones included (a lighter one in HSE06). Each gas is the lowest of a few shapes, in each functional's own lowest spin, which needn't be the measured ground state.", "starting_surface": "Al₆₀F₄₀O₇₀, over 121.7 Å². The slab was cut from the bulk crystal, with 3 layers of five planes, of which the lowest is held. Some of the top layer's O were each exchanged for two F, at places that were sought with the learned potential PET-MAD and ranked in r²SCAN+rVV10. Its back has the same ending, which is held too. All that, and any count in its name, describes the surface as it was first made. A further search with nothing added, on learned potentials and then in DFT, found a rearranged form, which is the start here. Its energy against the first, in eV a cell, is -1.62 in r²SCAN+rVV10, -2.88 in RPBE and -1.61 in rev-vdW-DF2. Back bonds broken: 20 Al–O and 15 Al–F. New ones: none. Atoms other than H, N, O, S and halogens that lie over 1.2 Å from the first places that they best match: 5 Al (up to 1.4 Å). A real surface needn't have this form.", "search": "Basin hopping with short anneals, on the learned potentials PET-MAD-XS and PET-MAD-S (1.6), which have no spin, tried 7,251 structures, with the added atoms on the surface, in its bonds and beneath it. From the lowest, 200 more were tried on another learned potential. The lowest from a search that began on the surface as it was first made was a start and a candidate too. The lowest structures at a neighbouring coverage (after a further search) were also tried here, first on a learned potential. The structure shown was missed by this coverage's own search, and found by a further search from a neighbouring coverage's lowest. The surface's own atoms could move, but none was added or lost beyond the exchange, which fixes only the net composition. A structure didn't count if a molecule had come off, if two like added atoms had bonded, if one lay among the held atoms, or if it stood over 6 Å above the starting top. DFT calculated 28 of them and relaxed 13, with PET-MAD-S choosing the optimiser's steps. The lowest in this cell needn't be the real surface's form, nor one that it can reach.", "known_errors": "This surface's values haven't been checked against measurements. On elemental metals, r²SCAN+rVV10 overbound 14 measured adatoms by a mean 12% of their bonds (0.41 eV), and RPBE erred by 5%. Against nine measured enthalpies of reactions among main-group gases, the bare electronic energies were off by a mean 2% (0.16 eV) in r²SCAN+rVV10, 8% in RPBE, 5% in rev-vdW-DF2 and 2% in HSE06. Against four of tungsten's fluorides, which also lack spin–orbit coupling, r²SCAN+rVV10 overbound by a mean 7% (0.9 eV). Removal energies haven't been checked against measurements, and aren't etch rates. They can jump by several eV between coverages, with how well the hole heals. Of about 1,600 whose remaining atoms another calculation also reached, a fifth were over 10% lower with the rest in its lowest known form. RPBE's removal energies can be far below the others'. In one test each on Si, TiN and HfO₂, relaxing the slabs in RPBE at its own volume raised them by 1, 5 and 19% (up to 0.65 eV), which closed under a fifth of that difference. A second search, twice as hard and from another seed, ended over 0.05 eV a cell above or below the first in 3 of 78 plain overlayers, and in 33 of 76 rebuilt layers. Those 33 differed by a median 3% of the mean reaction energy (0.04 eV), and four by over 10%. On the same structures and one k-point, VASP differed from our DFT code by a mean 0.7% in both 173 reaction energies (0.01 eV) and 100 removal energies (0.03 eV). Lower structures can still have been missed. A rebuilt layer's shift of levels depends on the structure that its search ended in, which all the methods share. In 76 such layers a second search moved it by a mean 22% (0.24 eV) in r²SCAN+rVV10, and by up to 2 eV, with a change of sign. It moved 78 plain overlayers' shifts by a mean 4%, and seven of those by 0.05 to 0.5 eV. ", "lowest_structure_in_r²SCAN+rVV10": "Back bonds broken in the cell, besides those of the atoms that were exchanged: 11 (7 of them to the starting surface's bridging OH, NHₓ or F). Added atoms that lie beneath a neighbour: 2. Atoms other than H, N, O, S and halogens that lie over 1.2 Å from the starting places that they best match: 10 Al (up to 5.2 Å; 3 lifted by over 1.5 Å, and at most 3.2). With so many moved, another matching of the atoms could give far fewer broken and new bonds. New bonds among the surface's own atoms: 11 Al–O and 8 Al–F.", "reaction_energies_eV (negative is downhill)": [{"reaction": "O(surface) + 2 HF(g) → 2 F(surface) + H₂O(g)", "mean_from_the_starting_surface": {"r²SCAN+rVV10": -1.79, "RPBE": -1.24, "rev-vdW-DF2": -1.53, "HSE06": -1.5}, "methods_on_its_sign": "they agree", "mean_from_3_to_4_in_the_cell": {"r²SCAN+rVV10": -1.5, "RPBE": -1.07, "rev-vdW-DF2": -1.2, "HSE06": -1.31}}, {"reaction": "O(surface) + F₂(g) → 2 F(surface) + 1/2 O₂(g)", "mean_from_the_starting_surface": {"r²SCAN+rVV10": -4.93, "RPBE": -4.28, "rev-vdW-DF2": -4.53, "HSE06": -4.7}, "methods_on_its_sign": "they agree"}], "taking_off_an_atom": {"about": "The energy to take one atom of the surface into the gas, alone or with ligands from within 5 Å. PET-MAD-S ranked up to 12 unlike atoms that have enough within that reach, mostly with only their own and the nearest others, and DFT relaxed what the easiest of those left behind. That had no further search, so each value is an upper bound on its reaction's energy in this cell. A lone atom was taken from a modified site. Bonds and moves are net changes, since a like atom can drop into the hole. Only these products were tried.", "from_this_surface": [{"leaves_as": "AlF₃(g)", "its_unpaired_electrons_in_r²SCAN+rVV10": 0, "energy_eV": {"r²SCAN+rVV10": 3.52, "RPBE": 2.12, "rev-vdW-DF2": 2.98, "HSE06": 2.85}, "methods_on_the_sign": "they agree", "bonds_cut": {"Al–F": 5}, "net_bonds_gained_by_the_rest": {"Al–F": 1}, "its_ligands": "It had 3 of its 3 ligands, but by the net change it left 1 of those behind, and took 1 from other atoms.", "atoms_tried": 3, "largest_move_of_the_rest_Å": 1.17, "with_the_rest_in_its_lowest_known_form": {"about": "Another calculation reached a lower structure of the remaining atoms, by taking AlF₃ off the surface with O replaced by 2 F (4 in the cell), in another structure of that surface. Getting there from this one may take several hops, which weren't calculated.", "energy_eV": {"r²SCAN+rVV10": 3.22, "RPBE": 1.78, "rev-vdW-DF2": 2.57, "HSE06": 2.64}}}]}, "the_modified_layer": {"about": "All in r²SCAN+rVV10, as means over each group. For the surface's own atoms, two numbers are the values before and after the modification. Bonds are judged by distance. A back bond joins two of the starting surface's atoms, other than H and terminal groups, and counts as broken once it's 25% longer or another atom has gone into it. ICOHP (more negative for a stronger covalent bond, and not a bond energy) and the bond order ICOBI come from our DFT code's own, still provisional projection, and compare only between bonds of the same elements. Bader's charges are left out where their basins are in doubt. Löwdin's depend on the projection, and show only trends. The starting surface already has atoms like the added ones, so which count as added, here and in the structure, goes only by matching their places, and differs from the net change. That also counts any contact that has only slipped across our limit for a bond, with hardly a move.", "added_atoms": [{"atoms": "5 F, bonded to 2 Al", "height_over_those_Å": 0.75, "Bader_charge_e": -0.9, "Löwdin_charge_e": -0.46, "F–Al": {"length_Å": 1.829, "range_Å": [1.77, 1.88], "ICOHP_eV": -5.21, "ICOBI": 0.37}}, {"atoms": "1 F, bonded to 1 Al", "height_over_those_Å": 1.47, "Bader_charge_e": -0.86, "Löwdin_charge_e": -0.53, "F–Al": {"length_Å": 1.624, "ICOHP_eV": -7.95, "ICOBI": 0.69}}, {"atoms": "1 F, bonded to 2 Al, with at least one of those over 0.6 Å above it", "height_over_those_Å": -0.24, "Bader_charge_e": -0.89, "Löwdin_charge_e": -0.47, "F–Al": {"length_Å": 1.783, "ICOHP_eV": -5.26, "ICOBI": 0.39}}, {"atoms": "1 F, bonded to 3 Al, with at least one of those over 0.6 Å above it", "height_over_those_Å": 0.29, "Bader_charge_e": -0.92, "Löwdin_charge_e": -0.43, "F–Al": {"length_Å": 1.985, "range_Å": [1.87, 2.11], "ICOHP_eV": -3.68, "ICOBI": 0.27}}], "net_change_in_the_count_of_F_atoms, by_their_bonds_to_atoms_other_than_H": {"F with 1": -2, "F with 2": 7, "F with 3": 3}, "lowest_and_highest_added_atom_over_the_starting_top_Å": [-2.85, 3.5], "mean_distance_to_the_nearest_like_added_atom_Å": {"F": 2.7}, "the_surface's_atoms": [{"atoms": "6 Al, bonded to 1 F of the added atoms", "rise_Å": -0.39, "Bader_charge_e": [2.61, 2.62], "change_of_Löwdin_charge_e": -0.05, "back_bonds_an_atom": {"before": 4.8, "kept": 3.8, "broken": 0.5, "lost_in_the_exchange": 0.5, "new": {"O": 0.8, "F": 0.2}}, "kept_back_bonds": {"to": "F, O", "length_Å": [1.819, 1.857], "ICOHP_eV": [-5.46, -5.1], "ICOBI": [0.46, 0.412]}}, {"atoms": "1 lifted Al, bonded to 1 F of the added atoms", "rise_Å": 1.81, "Bader_charge_e": [2.62, 2.65], "change_of_Löwdin_charge_e": 0.11, "back_bonds_an_atom": {"before": 4.0, "kept": 2.0, "broken": 2.0}, "kept_back_bonds": {"to": "F", "length_Å": [1.832, 1.799], "ICOHP_eV": [-4.9, -5.19], "ICOBI": [0.371, 0.386]}}, {"atoms": "2 Al, bonded to 2 F of the added atoms", "rise_Å": 0.08, "Bader_charge_e": [2.59, 2.63], "change_of_Löwdin_charge_e": 0.04, "back_bonds_an_atom": {"before": 4.5, "kept": 3.5, "lost_in_the_exchange": 1.0, "new": {"F": 0.5}}, "kept_back_bonds": {"to": "F, O", "length_Å": [1.84, 1.891], "ICOHP_eV": [-5.4, -4.82], "ICOBI": [0.471, 0.399]}}, {"atoms": "1 lifted Al, bonded to 2 F of the added atoms", "rise_Å": 3.16, "Bader_charge_e": [2.62, 2.64], "change_of_Löwdin_charge_e": 0.14, "back_bonds_an_atom": {"before": 4.0, "kept": 1.0, "broken": 1.0, "lost_in_the_exchange": 2.0, "new": {"F": 1.0}}, "kept_back_bonds": {"to": "F", "length_Å": [1.792, 1.879], "ICOHP_eV": [-5.25, -4.24], "ICOBI": [0.403, 0.332]}}, {"atoms": "1 Al, bonded to 3 F of the added atoms", "rise_Å": 0.18, "Bader_charge_e": [2.59, 2.62], "change_of_Löwdin_charge_e": 0.02, "back_bonds_an_atom": {"before": 4.0, "kept": 3.0, "lost_in_the_exchange": 1.0}, "kept_back_bonds": {"to": "O", "length_Å": [1.771, 1.859], "ICOHP_eV": [-5.99, -5.24], "ICOBI": [0.53, 0.445]}}], "broken_back_bonds_in_the_cell": 11}, "levels_eV": {"about": "The edges are the highest filled and lowest empty levels on the mesh, from the vacuum over the top face. The whole slab's are often states of its untreated back, so the upper half's take only levels with a third or more of their weight above about the starting slab's middle, and can jump by 1 eV or more as a level crosses that share. They are a thin slab's, which may be surface states, and aren't the bulk's ionisation energy or electron affinity.", "edges": {"r²SCAN+rVV10": {"before": {"whole_slab": [-7.8, -2.03], "upper_half": [-8.48, -2.03]}, "after": {"whole_slab": [-8.28, -2.62], "upper_half": [-8.85, -2.62]}}, "HSE06": {"before": {"whole_slab": [-8.93, -1.86], "upper_half": [-9.41, -1.86]}, "after": {"whole_slab": [-9.42, -2.5], "upper_half": [-9.78, -2.5]}}}, "rise_of_the_vacuum_level_over_the_held_atoms'_potential": {"r²SCAN+rVV10": 0.48, "RPBE": 0.47, "rev-vdW-DF2": 0.46, "HSE06": 0.49}}, "other_structures": {"others_that_r²SCAN+rVV10_relaxed_to_within_0.01_to_0.2_eV_a_cell": 4, "some_with_other_sites_or_bonds (which needn't be the next lowest)": [{"r²SCAN+rVV10_energy_above_this_one_eV_a_cell": 0.02, "added_atoms": "5 F bonded to 2 Al; 2 F bonded to 1 Al; 1 F bonded to 3 Al, with at least one of those over 0.6 Å above it. Broken bonds of the surface's own: 12. New ones: 21."}, {"r²SCAN+rVV10_energy_above_this_one_eV_a_cell": 0.08, "added_atoms": "3 F bonded to 1 Al; 3 F bonded to 2 Al; 1 F bonded to 2 Al, with at least one of those over 0.6 Å above it; 1 F bonded to 3 Al, with at least one of those over 0.6 Å above it. Broken bonds of the surface's own: 10. New ones: 19."}, {"r²SCAN+rVV10_energy_above_this_one_eV_a_cell": 0.26, "added_atoms": "5 F bonded to 2 Al; 2 F bonded to 1 Al; 1 F bonded to 2 Al, with at least one of those over 0.6 Å above it. Broken bonds of the surface's own: 10. New ones: 21."}]}, "structure": {"about": "Relaxed in r²SCAN+rVV10, in Cartesian Å, and without its 90 deepest atoms.", "cell": [[10.798, 0.0, 0.0], [0.674, 11.272, 0.0], [0.0, 0.0, 31.0]], "added": ["F 10.12 6.95 17.63", "F 10.21 8.47 15.25", "F 6.30 0.05 12.43", "F 2.06 2.56 12.37", "F 4.73 10.51 11.48", "F 7.08 6.35 11.31", "F 4.70 1.85 11.29", "F 6.48 3.82 11.28"], "others": ["F 3.83 9.01 16.28", "F 1.59 7.84 16.20", "F 9.95 10.99 16.18", "Al 10.80 7.05 16.16", "F 0.96 5.56 15.72", "Al 2.73 8.79 15.09", "F 9.74 6.10 14.93", "F 1.42 9.95 14.90", "Al 10.35 10.19 14.82", "Al 11.04 5.19 14.13", "F 10.36 3.62 13.82", "F 2.15 7.66 13.81", "F 8.84 9.97 13.80", "F 4.01 9.26 13.79", "F 1.89 4.74 13.69", "F 10.17 0.17 13.67", "F 11.01 6.49 12.86", "F 6.45 8.79 12.54", "F 11.20 9.06 12.48", "F 4.52 7.03 12.46", "F 8.52 2.04 12.42", "F 2.21 10.96 12.37", "F 4.07 4.13 12.36", "F 8.69 4.60 12.36", "Al 4.67 8.78 12.18", "Al 8.14 10.03 12.12", "Al 1.59 7.67 12.07", "Al 9.84 3.24 12.04", "Al 2.34 4.33 12.01", "Al 11.32 11.26 11.98", "O 0.48 4.26 11.50", "O 8.76 8.47 11.48", "O 2.32 6.10 11.47", "O 2.96 8.69 11.45", "O 9.59 10.92 11.44", "O 10.69 1.67 11.44", "Al 4.73 3.60 10.73", "Al 5.54 0.31 10.73", "Al 7.90 4.79 10.71", "Al 7.11 8.01 10.71", "Al 3.87 6.75 10.68", "Al 8.61 1.36 10.67", "Al 2.78 10.35 10.67", "Al 1.45 2.27 10.66", "Al 10.23 9.08 10.66", "Al 11.04 5.75 10.54", "O 0.57 7.62 10.44", "O 5.23 8.11 10.40", "O 7.17 9.97 10.38", "O 0.94 10.33 10.36", "O 8.97 3.20 10.32", "O 2.77 3.60 10.32", "O 2.33 0.82 10.23", "O 9.34 5.85 10.23", "O 6.94 1.32 10.22", "O 4.77 5.35 10.21", "O 3.12 7.30 9.03", "O 9.45 0.99 9.02", "O 3.52 9.97 9.01", "O 0.69 2.80 9.01", "O 4.85 0.53 9.00", "O 7.70 7.76 8.99", "O 9.69 9.56 8.99", "O 1.10 5.49 8.97", "O 5.27 3.22 8.97", "O 7.28 5.06 8.97", "Al 4.60 8.52 8.67", "Al 7.86 9.68 8.65", "Al 9.67 2.90 8.64", "Al 11.18 10.80 8.63", "Al 1.32 7.40 8.63", "Al 2.18 4.01 8.62", "Al 3.06 0.62 8.61", "Al 6.34 1.78 8.60", "Al 5.48 5.13 8.60", "Al 8.76 6.28 8.59"]}, "beyond_DFT": {"method": "The RPA is exact exchange and the random-phase approximation's correlation on PBEsol's orbitals, in our DFT code, as single points without spin on the r²SCAN+rVV10 structures, and rSE adds renormalised single excitations. The slabs have one shifted k-point, or 2×2 where that needed a large correction, and 10 Å or more of vacuum, and the response a cutoff of 200 eV, with our DFT code's own corrections for the mesh and that cutoff. A 2×2 mesh moved three such energies by at most 2%, and six with large corrections by 1 to 22% (about 0.02 eV at most). 400 eV moved three on Si(100) by about 1%. These values haven't been checked against measurements.", "k_mesh": "1×1", "reaction": "O(surface) + 2 HF(g) → 2 F(surface) + H₂O(g)", "mean_from_the_starting_surface_eV": {"RPA": -1.56, "RPA+rSE": -1.76}}, "run_times": ["r²SCAN+rVV10 relaxation of the starting surface in our DFT code, with other functionals' single points, 2 runs (170 atoms): 555 to 664 s each on 16 vCPUs (AMD EPYC).", "r²SCAN+rVV10 relaxations of a gas in our DFT code, with other functionals' single points, 5 runs (2 to 4 atoms): 85 to 1,851 s each on 8 vCPUs (AMD EPYC).", "relaxations with the treatment undone, on the learned potential PET-MAD-S (1.6): 190 s on 16 vCPUs (AMD EPYC 9755).", "HSE06 single points in our DFT code, from r²SCAN+rVV10's states, 2 runs (170 to 174 atoms): 44 to 72 s each on one H100.", "basin hopping on the learned potentials PET-MAD-XS and PET-MAD-S (1.6), 6 runs (174 atoms): 3,658 to 7,973 s each on 16 vCPUs (AMD EPYC, Intel Xeon).", "random changes to structures, with no calculation: 10 s on 4 vCPUs (Intel Xeon).", "relaxations with a learned potential, and not DFT, 3 runs (174 atoms): 3 to 44 s each on one shared H100.", "r²SCAN+rVV10 relaxations of a coverage's candidates in our DFT code, with other functionals' single points, 3 runs (174 atoms): 1,050 to 3,361 s each on 16 vCPUs (AMD EPYC, AMD EPYC 9755, Intel Xeon 6975P-C).", "r²SCAN+rVV10 relaxations of the surfaces that products leave behind, in our DFT code, with other functionals' single points (170 atoms): 1,113 s on 16 vCPUs (AMD EPYC 9755).", "the RPA on PBEsol's orbitals, in our DFT code, 3 runs (3 to 174 atoms): 14 to 71 s each on one H100.", "the RPA on PBEsol's orbitals, in our DFT code (2 atoms): 10 s on one H200."]}